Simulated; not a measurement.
{"formula": "TlBaSrYCu2O7", "space_group": "Pm", "property": "electric field gradients and quadrupole couplings", "method": {"name": "r²SCAN+U (U = 3 eV on Cu)", "program": "dft", "known_error": "In our tests on 74 crystals, none a known magnet or with a U, 83 quadrupole couplings lay typically 10% from the measured ones, but small ones can be far off, and in four salts with nearly degenerate d orbitals Fe's Mössbauer splittings were mostly 1.6 to 3 times too large."}, "notes": ["The gradients are for atoms at rest. Vzz is the tensor's principal value of largest size. A coupling is the size of eQVzz/h, for the isotope's tabulated quadrupole moment Q (Stone, IAEA, INDC(NDS)-0833, 2021). A site's number counts its element's sites in the structure's order.", "Spin–orbit coupling is left out, which can move the gradients at and beside Tl. In our tests it moved some heavy elements' by next to nothing, and Bi's in Bi₂Se₃ by over half.", "We haven't compared a gradient at Tl with measurement, so the known error doesn't cover it.", "The gradients are those of the magnetic state, whose order, uneven filling of the orbitals or slight distortion can give a site a gradient or an asymmetry that the structure's symmetry forbids. Where it makes a site's atoms differ, the largest is given. An NQR line leaves out the hyperfine field of that order, which would split it.", "The remaining notes are on the crystal's structure and ground state.", "In our tests on ten oxides and oxychlorides of divalent Cu, the gap in r²SCAN with a U missed measured ones by 0.4 eV on average, and was from 1.0 too narrow to 0.4 too wide.", "r²SCAN+U can choose the wrong magnetic order, or give one to a crystal that really has none.", "Where Cu is beyond divalent, the gap and the moments can be false: r²SCAN with a U gave both to LaCuO₃, whose films are paramagnetic metals (Wang et al., arXiv:2504.07369, 2025)."], "caution": "The crystal's structure or ground state is in some doubt; see the notes after the results.", "structure": {"cell": {"a": 3.847, "b": 3.829, "c": 12.268, "beta": 90.16}, "sites": [["Tl", "1a", 0, 0, 0], ["Ba", "1b", 0.4423, 0.5, 0.7867], ["Sr", "1b", 0.4406, 0.5, 0.2042], ["Y", "1b", 0.4401, 0.5, 0.4876], ["Cu", "1a", 0.9388, 0, 0.3532], ["Cu", "1a", 0.9412, 0, 0.6192], ["O", "1a", 0.4388, 0, 0.3701], ["O", "1a", 0.441, 0, 0.6042], ["O", "1a", 0.9143, 0, 0.1685], ["O", "1a", 0.9309, 0, 0.8299], ["O", "1b", 0.3526, 0.5, 0.0039], ["O", "1b", 0.9399, 0.5, 0.3707], ["O", "1b", 0.9418, 0.5, 0.6039]], "relaxed_in": "r²SCAN+U (U = 3 eV on Cu)", "starting_structure": "a calculated one from the Materials Project"}, "values": {"sites": {"Tl": {"Vzz_1e21_V_per_m2": -42.3, "asymmetry": 0.57}, "Ba": {"Vzz_1e21_V_per_m2": -3.32, "asymmetry": 0.23, "isotope": "137Ba", "quadrupole_coupling_size_MHz": 18.9, "highest_NQR_line_MHz": 9.55}, "Sr": {"Vzz_1e21_V_per_m2": -4.23, "asymmetry": 0.05, "isotope": "87Sr", "quadrupole_coupling_size_MHz": 31.2, "highest_NQR_line_MHz": 5.2}, "Y": {"Vzz_1e21_V_per_m2": -2.11, "asymmetry": 0.08}, "Cu1": {"Vzz_1e21_V_per_m2": -9.43, "asymmetry": 0.03, "Vzz_axis": "along c", "isotope": "63Cu", "quadrupole_coupling_size_MHz": 50.2, "highest_NQR_line_MHz": 25.1}, "Cu2": {"Vzz_1e21_V_per_m2": -6.23, "asymmetry": 0.05, "Vzz_axis": "along c", "isotope": "63Cu", "quadrupole_coupling_size_MHz": 33.1, "highest_NQR_line_MHz": 16.6}, "O1": {"Vzz_1e21_V_per_m2": 9.46, "asymmetry": 0.25, "isotope": "17O", "quadrupole_coupling_size_MHz": 5.86, "highest_NQR_line_MHz": 1.74}, "O2": {"Vzz_1e21_V_per_m2": 10.1, "asymmetry": 0.32, "isotope": "17O", "quadrupole_coupling_size_MHz": 6.23, "highest_NQR_line_MHz": 1.83}, "O3": {"Vzz_1e21_V_per_m2": 12.9, "asymmetry": 0.07, "isotope": "17O", "quadrupole_coupling_size_MHz": 7.97, "highest_NQR_line_MHz": 2.39}, "O4": {"Vzz_1e21_V_per_m2": 13.4, "asymmetry": 0.05, "isotope": "17O", "quadrupole_coupling_size_MHz": 8.3, "highest_NQR_line_MHz": 2.49}, "O5": {"Vzz_1e21_V_per_m2": -8.06, "asymmetry": 0.59, "isotope": "17O", "quadrupole_coupling_size_MHz": 4.99, "highest_NQR_line_MHz": 1.41}, "O6": {"Vzz_1e21_V_per_m2": 9.47, "asymmetry": 0.25, "isotope": "17O", "quadrupole_coupling_size_MHz": 5.86, "highest_NQR_line_MHz": 1.74}, "O7": {"Vzz_1e21_V_per_m2": 10.1, "asymmetry": 0.32, "isotope": "17O", "quadrupole_coupling_size_MHz": 6.24, "highest_NQR_line_MHz": 1.84}}}, "ground_state": {"method": "r²SCAN+U", "program": "dft", "energy_above_hull_meV_per_atom": 0, "magnetic_order": "antiferromagnetic"}, "notes_on_the_results": {"notes": ["By Löwdin's projections, Cu1's d orbitals hold 9.31 electrons, and dxy + dx²−y² − (dxz + dyz)/2 − dz² is −0.54, with z along the axis of Vzz; Cu2's d orbitals hold 9.33 electrons, and dxy + dx²−y² − (dxz + dyz)/2 − dz² is −0.53, with z along the axis of Vzz. These counts move charge from anions to cations, so they compare only between sites with like neighbours, and to about 0.03 electron. A positive imbalance makes Vzz more positive, but uneven p orbitals, which aren't counted, often outweigh it.", "The remaining notes are on the crystal's structure and ground state.", "The electrons with a U may settle in several states, and this is the lowest that a search found in this cell."]}, "run_times": {"this_property": ["r²SCAN+U single point with electric field gradients (26 atoms, 120 k-points, spin-polarised): 65 s on 16 vCPUs (Intel Xeon).", "r²SCAN+U single point (26 atoms, 120 k-points, spin-polarised): 34 s on 16 vCPUs (AMD EPYC).", "Together these used 26 vCPU-minutes."]}}